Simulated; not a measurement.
{"formula": "Mg5(BO3)3F", "space_group": "Pnma", "property": "point defect", "of": {"defect": "O on F's site"}, "method": {"name": "r²SCAN supercell at one k-point, searched from several starting structures in PBEsol, corrected for its size, and set against HSE06's band edges", "program": "VASP 6.6.1, with our DFT code for the band edges and the permittivity, and pydefect 0.10.1 for the correction", "known_error": "This sort of defect wasn't checked systematically, but donors' levels deeper than 0.1 eV were 0.4 eV from measured ones on average, and anion vacancies' 0.6 eV; formation energies were 0.5 eV off for Schottky and Frenkel pairs, nearly all in halides, and a like calculation of neutral oxygen vacancies was 0.8 eV off."}, "notes": ["Charges from +1 to −1 were calculated, in a supercell of 144 atoms whose images lie 9.1 Å apart. There, at one mean-value k-point, away from Γ, VASP relaxed ten defect structures with PBEsol, and then, with r²SCAN, the best at each charge that the defect held. A relaxation stops, often at its first step in the second functional, once it is predicted to gain under 4 meV more in the first or 8 meV in the second, and that gain is counted. One that runs out of steps may have up to 50 meV left. The size correction (after Kumagai and Oba) uses a static permittivity of 6.5 to 7.2 by axis.", "Only the nearest neighbours are listed, so longer bonds may be left out.", "The remaining notes are on the crystal's structure and ground state.", "The gap in r²SCAN is typically 20 to 30% too narrow, by our tests."], "caution": "Some of these results are doubtful; see the notes after them.", "values": {"stable_charges": null, "transition_levels": null, "formation_energy_with_fermi_level_at_valence_band_top_eV": null, "formation_energy_with_fermi_level_in_mid_gap_eV": null}, "structure": {"cell": {"a": 10.046, "b": 14.822, "c": 4.528}, "sites": [["Mg", "4c", 0.0808, 0.25, 0.0027], ["Mg", "8d", 0.1312, 0.0571, 0.4996], ["Mg", "8d", 0.1515, 0.6487, 0.4891], ["B", "4c", 0.2223, 0.25, 0.4538], ["B", "8d", 0.0743, 0.576, 0.0354], ["O", "4c", 0.2537, 0.25, 0.7486], ["O", "8d", 0.0079, 0.1352, 0.8112], ["O", "8d", 0.0542, 0.5546, 0.7431], ["O", "8d", 0.1845, 0.5455, 0.194], ["O", "8d", 0.2007, 0.171, 0.2975], ["F", "4c", 0.4427, 0.25, 0.1849]], "relaxed_in": "r²SCAN", "starting_structure": "a calculated one from the Materials Project"}, "ground_state": {"method": "r²SCAN", "program": "our DFT code", "energy_above_hull_meV_per_atom": 0, "magnetic_order": "none"}, "notes_on_the_results": {"notes": ["The band edges are HSE06's, by our DFT code, 7.3 eV apart. Aligned by the mean electrostatic potential, HSE06's valence-band top lies 0.90 eV below r²SCAN's, and its conduction-band bottom 0.21 eV above r²SCAN's, whose gap is 6.15 eV with the supercell's settings. Unless it is said below, a deep level stays put while those edges move, so its depth changes by that edge's shift.", "The defect's levels aren't settled, since at a charge of +1 a run didn't finish or didn't settle.", "The study goes on without counting those runs of the defect, so none of the numbers below is settled. As the Fermi level rises through the gap, the defect's charge goes from 0 to −1. (0/−1) lies 2.35 eV above the valence-band top and 4.92 eV below the conduction-band bottom: its hole traps itself on a pair of O that were 2.39 Å apart. That comes from the closed shell's own orbital, counted from the band edge, which avoids the self-interaction that spreads such a carrier. This level moves with that edge, so HSE06's shift is no part of its depth. A missing state could only deepen the acceptor level.", "At a charge of −1, it has 1 B at 1.54 Å and 3 Mg at 1.97 to 2.00 Å, where F had 3 Mg at 1.98 Å, and lies 0.6 Å off the site. At a charge of 0 the defect has the trapped hole. It is shared by two O, which close from 2.39 to 2.18 Å and hold 50% and 41% of its orbital.", "Formation energy, not settled: −0.26 eV with the Fermi level in mid-gap (1.02 eV at the valence-band top and −3.90 eV at the conduction-band bottom), under the conditions of growth that favour the defect most, with chemical potentials, counted from the elements at 0 K, of −1.10 eV for O and −3.54 eV for F, in equilibrium with O₂ gas at 1000 K and 1 bar, solid Mg₃(BO₃)₂ from the Materials Project and solid MgO from the Materials Project. Under the conditions that favour it least, it costs 1.85 eV more. Where the energy is below zero, the defect would form until it had moved the Fermi level.", "At a charge of 0 the defect can capture an electron from the conduction-band bottom, which frees 4.92 eV. Its luminescence isn't settled, since its levels aren't, so these numbers are only for information. The atoms then move, by 1.7 amu^½ Å in mass-weighted distance, and give 1.58 eV to phonons, so the emission peaks at 3.34 eV. Of that relaxation, 0.37 eV is the correction for the cell's size, mostly for the ions' polarisation beyond it. The motion and its forces are only those within the cell. By the forces that set off that motion, the phonons' mean energy is 90 meV, and so the Huang–Rhys factor is 18. That makes the band 0.89 eV wide at half its height in the cold, and 0.91 eV at 300 K. The two states' parabolas cross 1.8 eV up, which is the classical barrier to capture without light. Any error in HSE06's gap passes into these energies.", "At a charge of +1 at least one starting structure didn't settle, or rearranged the whole cell, and is left out.", "These further numbers aren't settled. A state at a charge of +1 isn't counted, since this method can't put a further, loosely held hole on the same footing as the trapped first one. If it is counted, then by r²SCAN's own states, at +1, 0 and −1, without the trapped one, (+1/0) lies 0.24 eV above the valence-band top."]}, "run_times": {"this_property": ["Our DFT code, r²SCAN single point (72 atoms, 16 k-points): 11 s on 16 vCPUs (AMD EPYC).", "Our DFT code, HSE06 single point with band energies (72 atoms, 8 k-points, bands at 1 k-point): 3.1 min on 32 vCPUs (AMD EPYC).", "Our DFT code, r²SCAN single point with band energies (72 atoms, 32 k-points, bands at 4 k-points): 20 s on 16 vCPUs (AMD EPYC).", "Our DFT code, r²SCAN DFPT Γ-point phonons, permittivity and Born charges with their ground state (72 atoms, 16 k-points, further k-points of its own for the field's response): 5.1 min on 16 vCPUs (AMD EPYC).", "pydefect, finite-size charge corrections, 15 runs: 3 to 11 s each on 4 vCPUs (AMD EPYC), summing to 65 s.", "Its runs, timed or not, include those on the perfect crystal, and any on an element, but not those behind its hull of competing phases."]}}